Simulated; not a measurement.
{"formula": "BiSb3Te6", "space_group": "Cm", "property": "point defect", "of": {"defect": "Te vacancy", "site": ["Te", "2a", 0.7718, 0, 0.5937]}, "method": {"name": "DD-RSH-CAM supercell at one k-point, with the atoms held where r²SCAN+rVV10 left them after a search in PBEsol, and corrected for its size", "program": "VASP 6.6.1, with our DFT code for the band gap and the permittivities, and pydefect 0.10.1 for the correction", "known_error": "Seven anion vacancies' levels were 0.2 eV from measured ones on average."}, "notes": ["Those differ slightly, which adds to the error of any difference between the runs, and can by itself fail a check.", "The remaining notes are on the crystal's structure and ground state.", "The ground state's two gaps alone don't show whether spin–orbit coupling has inverted the bands.", "Without spin–orbit coupling, the gap in r²SCAN+rVV10 of a compound of Pb, Bi or Po can be far wider than the real one, as it is in PbTe and Bi₂Te₃.", "With spin–orbit coupling a gap in r²SCAN+rVV10 is usually too narrow, unless the bands are inverted, so it needn't be nearer the real one than the gap without."], "caution": "Some of these results are doubtful; see the notes after them.", "values": {"host_band_gap_eV": 0.37, "stable_charges": null, "transition_levels": [{"charges": "+2/+1", "above_valence_band_eV": null, "below_conduction_band_eV": null}, {"charges": "+1/0", "above_valence_band_eV": null, "below_conduction_band_eV": null}]}, "structure": {"cell": {"a": 20.88, "b": 4.313, "c": 7.473, "beta": 96.87}, "sites": [["Bi", "2a", 0, 0, 0], ["Sb", "2a", 0.1931, 0, 0.3981], ["Sb", "2a", 0.4961, 0, 0.5022], ["Sb", "2a", 0.6881, 0, 0.8981], ["Te", "2a", 0.095, 0, 0.6962], ["Te", "2a", 0.2715, 0, 0.0896], ["Te", "2a", 0.4147, 0, 0.7988], ["Te", "2a", 0.5965, 0, 0.2028], ["Te", "2a", 0.7718, 0, 0.5937], ["Te", "2a", 0.9153, 0, 0.3132]], "relaxed_in": "r²SCAN+rVV10", "starting_structure": "a calculated one from the Alexandria database"}, "ground_state": {"method": "r²SCAN+rVV10", "program": "our DFT code", "energy_above_hull_meV_per_atom": 0, "magnetic_order": "none"}, "notes_on_the_results": {"notes": ["Charges from +2 to 0 were calculated, in a supercell of 50 atoms whose images lie 11.4 Å apart. There, at one mean-value k-point, away from Γ, VASP relaxed nine defect structures with PBEsol, and then, with r²SCAN+rVV10, the best at each charge that the defect held. A relaxation stops, often at its first step in the second functional, once it is predicted to gain under 4 meV more in the first or 8 meV in the second, and that gain is counted. One that runs out of steps may have up to 50 meV left. The size correction (after Kumagai and Oba) uses a static permittivity of 24 to 196 by axis, from our DFT code's perturbation theory with r²SCAN. That functional gives this crystal a direct gap of only 0.38 eV, so the permittivity is a rough one, from a coarse k-mesh that avoids the points of high symmetry. Of three sites it is on the one that is lowest at a charge of +2, by 0.06 and 0.20 eV in PBEsol. Its other charges were started only there, and on another site its levels may differ. Of the six sites that Te has, only three were calculated.", "VASP then ran DD-RSH-CAM on three of the defect's structures and on the perfect cell, with the atoms held. Those are the states that were stable in r²SCAN or might become so, and the hybrid hasn't tested any other charge. The valence-band top is the perfect cell's highest level, moved by r²SCAN's step from its k-point to the true top, and the gap of 0.4 eV is DD-RSH-CAM's by our DFT code. These values leave out spin–orbit coupling, which narrows the ground state's gap by 0.29 eV. DD-RSH-CAM's share of exact exchange falls from 100% at short range to 3% at long range, which is the inverse of the crystal's electronic permittivity, and is half way between at 0.4 Å.", "As the Fermi level rises through the gap, the defect's charge seems to go from +2 to +1, then 0. (+2/+1) isn't settled: at a charge of +1, not every starting structure settled in the search for a distortion that traps its electron. (+1/0) isn't settled: at a charge of +1, not every starting structure settled in the search for a distortion that traps its electron. It isn't known whether the defect can turn negative.", "Counting from the valence-band top, the study from r²SCAN+rVV10's energies, in HSE06's gap of 0.5 eV, has (+2/0) at 0.32 eV. That puts (+2/0) 0.20 eV below HSE06's conduction-band bottom.", "At a charge of +2, its 3 nearest Sb (at first 2.99 to 3.03 Å away) move about 0.25 Å outwards.", "These further numbers aren't settled. By DD-RSH-CAM's own states, at +2, +1 and 0, the metastable (+1/0) lies 0.08 eV below the conduction-band bottom, and (+2/+1) lies 0.08 eV inside the conduction band.", "The study in r²SCAN has these doubts, which the hybrid hasn't tested. A separate search, for the crystal's doping limits, found this defect lower, with a formation energy at the valence-band top of 2.02 eV at a charge of −1, 2.41 eV at −2 and 2.03 eV at −3, though perhaps on another site. So a stable charge or a level may be missing or wrong here."]}, "run_times": {"this_property": ["Our DFT code, r²SCAN DFPT permittivity and Born charges with their ground state (10 atoms, 135 k-points, 675-point k-mesh for the density and further k-points of its own for the field's response): 6.2 min on 16 vCPUs (AMD EPYC).", "Our DFT code, RPA@r²SCAN dielectric matrix at one q-point with its ground state (10 atoms, 4 k-points, 1,394 empty bands, 150 eV screening cutoff): 57 s on 16 vCPUs (AMD EPYC).", "Our DFT code, DD-RSH-CAM single point (10 atoms, 64 k-points): 4.8 min on 16 vCPUs (AMD EPYC).", "Our DFT code, DD-RSH-CAM's screened stand-in single point with band energies (10 atoms, 64 k-points, bands at 7 k-points): 9.8 min on 16 vCPUs (AMD EPYC).", "Our DFT code, r²SCAN single point, 2 runs (10 atoms): 8 s (36 k-points) and 26 s (135 k-points) on 4 vCPUs (AMD EPYC).", "Our DFT code, r²SCAN single point with band energies (10 atoms, 80 k-points, bands at 130 k-points): 25 s on 16 vCPUs (AMD EPYC).", "Our DFT code, r²SCAN single point with band energies, 3 runs (10 atoms): from 19 s (64 k-points, bands at 4 k-points) to 23 s (80 k-points, bands at 5 k-points) on 4 vCPUs (AMD EPYC), summing to 63 s.", "Our DFT code, HSE06 single point with band energies (10 atoms, 64 k-points, bands at 6 k-points): 6.8 min on 16 vCPUs (AMD EPYC).", "Our DFT code, r²SCAN DFPT permittivity and Born charges with their ground state (10 atoms, 25 k-points): 2.1 min on 16 vCPUs (AMD EPYC).", "Our DFT code, r²SCAN DFPT Γ-point phonons with their ground state (10 atoms, 25 k-points): 9.8 min on 16 vCPUs (AMD EPYC).", "pydefect, finite-size charge corrections, 10 runs: 2 to 3 s each on 4 vCPUs, summing to 25 s.", "Its runs, timed or not, include those on the perfect crystal, and the semilocal search for the defect's structures."]}}